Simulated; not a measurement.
{"formula": "CuCrSe2", "space_group": "R3m", "property": "vacancy", "of": {"defect": "Se vacancy", "site": ["Se", "3a", 0, 0, 0.397], "charge": 0}, "method": {"name": "r²SCAN supercell, relaxed in a fixed cell", "program": "dft", "known_error": "In 25 pure metals the vacancy's energy was 0.3 eV from the measured one on average and up to 1.1 eV off, and five vacancies other than O's in compounds with a gap were 0.2 to 1.1 eV too low; no alloy or metallic compound was checked, and of magnetic compounds only two oxides, whose O vacancies were 0.3 and 0.9 eV too high."}, "notes": ["It is in an antiferromagnetic supercell of 72 atoms that repeats every 11.2 Å.", "In the compound the chemical potential of Se is at most its element's, and wherever it is lower, the vacancy costs less by as much.", "Only the neutral defect was calculated, though in a crystal with a gap a charged one may cost less.", "An element's sites are numbered in the order in which the structure lists them.", "The remaining notes are on the crystal's structure and ground state.", "r²SCAN can choose the wrong magnetic order, or give one to a crystal that really has none."], "caution": "The crystal's structure or ground state is in some doubt; see the notes after the results.", "values": {"formation_energy_with_its_atom_put_in_its_element_eV": 2.49, "the_same_with_no_atom_moved_eV": 3.37, "element_as": "trigonal Se (space group P3_121)", "change_of_net_moment_muB": 0.0}, "structure": {"cell": {"a": 3.725, "c": 19.067}, "sites": [["Cu", "3a", 0, 0, 0], ["Cr", "3a", 0, 0, 0.1434], ["Se", "3a", 0, 0, 0.397], ["Se", "3a", 0, 0, 0.8783]], "relaxed_in": "r²SCAN", "starting_structure": "a measured one from the Crystallography Open Database"}, "ground_state": {"method": "r²SCAN", "program": "dft", "energy_above_hull_meV_per_atom": 37, "magnetic_order": "antiferromagnetic"}, "notes_on_the_results": {"notes": ["Of the sites that DFT relaxed, the cheapest is Se1.", "Relaxing moves the nearest atoms: 3 Cu by 0.69 Å inwards; 3 Cr by 0.02 Å outwards. The distances that shorten by 0.4 Å or more, to under 3.6 Å, are 3 Cu–Cu from 3.72 to 2.50 Å.", "The crystal's gap in r²SCAN is 0.38 eV, and the vacancy leaves no level deep in it, and no free electrons or holes. Its filled levels lie in the valence band or near it, so any electrons that it frees lie that low, which doesn't rule out a deep donor.", "A learned potential (PET-OMat) gave DFT its first guesses. It also pushed the atoms around this vacancy to look for other minima, and the lowest that it reached in that way led DFT to the form that counts. Such a search can miss a still lower one. From the undistorted crystal, DFT reached the same energy. Also relaxed: Se2 from a pushed guess, 0.52 eV higher (its largest move is Cu's 2.20 Å and its shortest new contact is Cr–Cu at 2.58 Å); Se1 from its first guess, 0.58 eV higher (its largest move is Cu's 0.52 Å, its shortest new contact is Cu–Cu at 3.29 Å and its highest filled level lies about 0.3 eV above the valence band); Se2 from its first guess, 0.92 eV higher (its largest move is Cu's 0.19 Å and its highest filled level lies about 0.1 eV above the valence band).", "The remaining notes are on the crystal's structure and ground state.", "Learned potentials relaxed some other structures of this formula and put them higher, and DFT didn't calculate them, so one may still be lower.", "Without a U, the gap in r²SCAN of a compound with moments on an open d shell can be several times too narrow."]}, "run_times": {"this_property": ["The learned potential PET-OMat, relaxations of a supercell with a vacancy (71 atoms, 2 defect positions): 35 s on 16 vCPUs (Intel Xeon).", "r²SCAN relaxation in a fixed cell, 6 runs (9 k-points, spin-polarised): from 2.6 min (71 atoms, 5 steps) to 4.7 min (71 atoms, 8 steps) on 16 vCPUs (Intel Xeon), summing to 20 min.", "r²SCAN single point, 6 runs (71 atoms, spin-polarised): from 99 s (9 k-points) to 4.7 min (36 k-points) on 16 vCPUs (Intel Xeon), summing to 14 min.", "r²SCAN single point, 2 runs (8 atoms, spin-polarised): 25 s (81 k-points) and 66 s (324 k-points) on 4 vCPUs (Intel Xeon).", "Together these used 9.3 vCPU-hours.", "Its runs, timed or not, include those on the perfect crystal, but not any shared ones behind its element's energy."]}}